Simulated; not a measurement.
{"series": "The size of Si on a site of Ti in metals", "what_changes": "the host", "about": "These values are gathered from the members' own records, and the series may have further members that aren't given here. A pair of members is compared in the methods that have both. The methods disagree on it if two put it in opposite orders, each by more than any stated margin, and it's otherwise too close to tell if one is within that margin. Signs are counted likewise. A percentage is null where the mean size is within the margin. Agreement between methods doesn't show that they're right.", "quantities": [{"quantity": "the relaxation volume, in Å³", "methods_and_checks": ["Plane-wave PAW DFT, from supercells' stresses, with each method on its own lattice. On about 4×4×4 k-points the main method (PBEsol, or RPBE in Fe, Co and Ni) missed 63 measured volumes of solutes and vacancies in elemental metals by just over 25% of their mean size on average, with every clear sign right, which narrowly fails a mark that was set beforehand. It was worst in iron and for both vacancies that were checked, whose contractions came out about twice the measured ones. No compound was checked. The series' departures from straight lines depend on the k-mesh, and are unsure."], "members": [{"member": "C54 TiSi2", "PBEsol": -0.2, "r²SCAN": 0.0, "RPBE": 1.2}, {"member": "rock-salt TiC", "PBEsol": -2.7, "r²SCAN": -3.2, "RPBE": -3.1}, {"member": "rock-salt TiN", "PBEsol": -2.4, "r²SCAN": -2.7, "RPBE": -2.4}], "agreement": {"margin": 0.7, "all methods": {"on_each_member's_sign": {"agree": 2, "disagree": 0, "too_close_to_tell": 1}, "on_each_pair's_order": {"agree": 2, "disagree": 0, "too_close_to_tell": 1}}, "r²SCAN against PBEsol": {"on_each_member's_sign": {"agree": 2, "disagree": 0, "too_close_to_tell": 1}, "on_each_pair's_order": {"agree": 2, "disagree": 0, "too_close_to_tell": 1}, "mean_difference": -0.2, "mean_absolute_difference_as_percent_of_the_mean_size": 18.9, "mean_absolute_difference_in_changes_between_members_as_percent_of_their_mean_size": 28.0}, "RPBE against PBEsol": {"on_each_member's_sign": {"agree": 2, "disagree": 0, "too_close_to_tell": 1}, "on_each_pair's_order": {"agree": 2, "disagree": 0, "too_close_to_tell": 1}, "mean_difference": 0.333, "mean_absolute_difference_as_percent_of_the_mean_size": 34.0, "mean_absolute_difference_in_changes_between_members_as_percent_of_their_mean_size": 72.0}}}]}